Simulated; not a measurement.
{"formula": "Y3TlC", "space_group": "Pm-3m", "property": "orbital make-up of the electronic states", "method": {"name": "r²SCAN, with Löwdin's projections of the states", "program": "our DFT code", "known_error": "In our tests on 61 crystals, our DFT code and VASP agreed within 0.05 eV on a centre and 1 point on a share nine times in ten, but another choice of orbitals often changes a share by 10 to 60% of itself, and typically moves a centre by 0.1 eV, or by 0.3 for an early metal's d and 0.7 for a metal's p."}, "notes": ["Our DFT code projects the states on free atoms' orbitals, made orthogonal by Löwdin's method, and our own script averages over energy, so counts and shares are approximate.", "A shell's centre is the mean energy of the middle 80% of its filled states, over all its element's atoms, and its marks are the means around their 10% and 90% points. Its count includes its share of the bonds, so a formally empty shell has one too.", "Energies are from the Fermi level, and states are counted down to −17 eV. A shell may have gaps between its marks, so its centre is a mean and needn't be a level. Weight in a distant band can pull a mark far out, and the centre too.", "Densities of states are of both spins, and are converged to about 5%, except beside narrow peaks and in dips. Those at the Fermi level are averaged over about 0.1 eV, so beside a steep edge they take in its tail.", "The rest of the states lies in shells that aren't named, such as most elements' outer s, or in no orbital, as between the atoms. Most metals' empty p shells aren't projected on, so their neighbours' counts and shares take in part of that weight.", "The d shell of Y is wide enough to take in part of the neighbours' states, so its weight in the filled states and at the Fermi level can be too high.", "These states are calculated without spin–orbit coupling, which would split Tl 6p."], "caution": "The crystal's structure or ground state is in some doubt; see the notes after the results.", "structure": {"cell": {"a": 4.91}, "sites": [["Y", "3c", 0, 0.5, 0.5], ["Tl", "1a", 0, 0, 0], ["C", "1b", 0.5, 0.5, 0.5]], "relaxed_in": "r²SCAN", "starting_structure": "a calculated one from the Materials Project"}, "values": {"filled_shells": {"Y 4d": {"electrons_per_atom": 1.9, "centre_eV": null, "lower_mark_eV": null, "upper_mark_eV": -0.6}, "Tl 6s": {"electrons_per_atom": 1.3, "centre_eV": -6.53, "lower_mark_eV": -6.9, "upper_mark_eV": -5.6}, "Tl 6p": {"electrons_per_atom": 2.7, "centre_eV": -1.22, "lower_mark_eV": -2.8, "upper_mark_eV": -0.6}, "C 2p": {"electrons_per_atom": 3.4, "centre_eV": -2.02, "lower_mark_eV": -3.2, "upper_mark_eV": -1.0}}, "states_at_the_fermi_level_per_eV_per_atom": 0.055, "mean_states_per_eV_per_atom_in_ranges_from_the_fermi_level": {"−1.5 to 0 eV": 0.88, "−0.3 to 0 eV": 0.1, "0 to 0.3 eV": 0.13, "0 to 1.5 eV": 0.39}, "shares_at_the_fermi_level_percent": {"Y 4d": 88, "Tl 6p": 7, "C 2p": 2, "the rest": 3}, "states_at_the_fermi_level_per_eV_per_atom_of_its_element": {"Y 4d": 0.081, "Tl 6s": 0.0, "Tl 6p": 0.019, "C 2p": 0.005}}, "ground_state": {"method": "r²SCAN", "program": "our DFT code", "energy_above_hull_meV_per_atom": 0, "magnetic_order": "none"}, "notes_on_the_results": {"notes": ["Part of Y 4d lies far down, among the s bands, which pull its lower mark down to −7.2 eV, and can pull its centre too, which comes out at −1.97 eV, so neither is given as a value.", "Within 1.5 eV of the Fermi level the density of states, per eV and atom and averaged over about 0.1 eV, is highest (1.67) at −0.70 eV. It stays above half of that from −1.53 to −0.53 eV. Within 1.5 eV of the Fermi level it is lowest (0.044) at −0.05 eV.", "The remaining notes are on the crystal's structure and ground state.", "The ground state's bands, in r²SCAN, touch or overlap only slightly, and that functional can close a real gap."]}, "run_times": {"this_property": ["Our DFT code, r²SCAN single point with density of states (5 atoms, 7×7×7 k-mesh, 14×14×14 k-mesh for the density of states): 7 s on 4 vCPUs (AMD EPYC)."]}}